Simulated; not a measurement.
{"formula": "Ba8Sn2P", "space_group": "C2/m", "property": "Bader charges", "method": {"name": "r²SCAN, with Bader's analysis of the density", "program": "our DFT code", "known_error": "In our tests on over 100 crystals, our DFT code's and VASP's mean charges of an element differed by 0.01 e in the median, and by about 0.3 e at most, in perchlorates, where our DFT code's match a calculation with all the electrons."}, "notes": ["Sites are numbered by element in the order of the structure's list, and are given only where an element's atoms differ by 0.05 e or more.", "A Bader charge is not an oxidation state: in a salt it's usually smaller, and in an alloy it also counts how the atoms share the space.", "Our own script averages the atoms' charges, and gives any maximum of the density on a bond between two like atoms of a non-metal or metalloid to those atoms.", "The values leave out spin–orbit coupling."], "caution": "Some of these results are doubtful; see the notes after them.", "structure": {"cell": {"a": 23.098, "b": 5.582, "c": 7.862, "beta": 105.66}, "sites": [["Ba", "4i", 0.0902, 0, 0.4177], ["Ba", "4i", 0.1553, 0, 0.9815], ["Ba", "4i", 0.2731, 0, 0.6841], ["Ba", "4i", 0.4681, 0, 0.1839], ["Sn", "4i", 0.323, 0, 0.2753], ["P", "2a", 0, 0, 0]], "relaxed_in": "r²SCAN", "starting_structure": "a calculated one from the Alexandria database"}, "values": {"mean_charges_e": null}, "ground_state": {"method": "r²SCAN", "program": "our DFT code", "energy_above_hull_meV_per_atom": 65, "magnetic_order": "antiferromagnetic", "kind_of_order_is_decided_in_this_method": false}, "notes_on_the_results": {"notes": ["A run for this analysis departs from the ground state's: a moment differs by 0.32 μB. So one of the two isn't converged, or they are in different states. For that reason its figures, which follow, don't count as the crystal's values.", "Bader charges, in e, as each element's mean: Ba +0.81, Sn −2.20 and P −2.06.", "Where an element's atoms differ, their charges by site are: Ba1 +0.64, Ba2 +0.94, Ba3 +0.78 and Ba4 +0.87.", "The atoms' regions have mean volumes, in Å³, of: Ba 40.1, Sn 60.8 and P 45.7.", "The remaining notes are on the crystal's structure and ground state.", "The magnetic order is undecided, since the lowest states are too close to rank with confidence. DFT often gives a metal weak moments that the real one lacks, so this one's may not be real."]}, "run_times": {"this_property": ["Our DFT code, r²SCAN single point with Bader charges (22 atoms, 100 k-points, spin-polarised): 13 min on 32 vCPUs (AMD EPYC)."]}}